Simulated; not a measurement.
{"formula": "SrSiO3", "space_group": "Pna2_1", "property": "phonon spectrum", "method": {"name": "harmonic phonons by finite displacements in r²SCAN", "program": "The DFT code for the forces and phonopy 4.13 for the interpolation, with our own scripts for the force constants and sums", "known_error": "In our tests of r²SCAN on insulators without moments, the highest optical frequency at Γ, without any longitudinal shift, was typically 1.3% from the measured one (91 crystals) and the entropy at 298 K 1.2% (62), with nine in ten within about 6 and 4%, but one soft polar mode was 30% too low."}, "notes": ["The force constants are from frozen waves at 8 distinct wavevectors, on a superlattice that is at least 9 Å across.", "The LO–TO splitting is from Born charges and ε∞ found by perturbation theory with r²SCAN.", "The optical frequencies at Γ are without the shift of the longitudinal modes.", "The sums over the modes are given whether or not the crystal survives to each temperature, and leave out anharmonicity and thermal expansion.", "An instability between the calculated wavevectors could be missed, as could a weak one to a uniform strain.", "The Debye temperature is that of a Debye spectrum with the same mean frequency, and can lie far from the usual one, which rests on the sound waves.", "The dispersion's lines are in the reciprocal axes of the conventional cell, and run from Γ up to the wave that doubles the primitive cell. A point with * is interpolated, which is least sure for the lowest branches, and can make a real mode imaginary. At ζ = 0 the longitudinal modes have their shift for that direction. On a superlattice under 10 Å across, a low mode with * can be off by half or more, as one was in our test of HfVGe. Here the interpolation may well make the lowest modes too soft.", "Wavevectors q are in the reciprocal axes of the conventional cell.", "The remaining notes are on the crystal's structure and ground state.", "The gap in r²SCAN is typically 20 to 30% too narrow, by our tests."], "caution": "Some of these results are doubtful; see the notes after them.", "structure": {"cell": {"a": 6.445, "b": 11.327, "c": 4.688}, "sites": [["Sr", "4a", 0.0908, 0.1326, 0], ["Si", "4a", 0.1404, 0.4682, 0.0655], ["O", "4a", 0.0793, 0.5028, 0.3993], ["O", "4a", 0.1659, 0.0527, 0.4878], ["O", "4a", 0.2066, 0.3327, 0.037]], "relaxed_in": "r²SCAN", "starting_structure": "a calculated one from the Alexandria database"}, "values": {"has_imaginary_modes": null, "highest_frequency_cm-1": 1084, "optical_frequencies_at_gamma_cm-1": [21, 70, 101, 106, 108, 111, 116, 128, 136, 138, 157, 159, 160, 165, 176, 192, 199, 228, 230, 235, 248, 249, 250, 251, 257, 328, 329, 353, 356, 376, 381, 410, 416, 432, 448, 500, 506, 506, 514, 537, 538, 607, 614, 737, 738, 894, 899, 926, 928, 966, 972, 979, 1001, 1012, 1029, 1031, 1058], "highest_longitudinal_frequency_at_gamma_cm-1": 1084, "frequencies_at_zone_boundary_cm-1": {"q = (0, 1/2, 0)": [16, 16, 44, 44, 84, 84, 104, 104, 114, 114, 128, 128, 144, 144, 160, 160, 165, 165, 207, 207, 232, 232, 243, 243, 252, 252, 275, 275, 328, 328, 355, 355, 378, 378, 412, 412, 441, 441, 503, 503, 514, 514, 538, 538, 610, 610, 737, 737, 896, 896, 927, 927, 970, 970, 1012, 1012, 1014, 1014, 1074, 1074], "q = (0, 1/2, 1/2)": [52, 52, 91, 91, 120, 120, 124, 124, 134, 134, 142, 142, 147, 147, 161, 161, 207, 207, 210, 210, 229, 229, 231, 231, 270, 270, 281, 281, 314, 314, 326, 326, 418, 418, 421, 421, 456, 456, 464, 464, 502, 502, 509, 509, 700, 700, 704, 704, 933, 933, 935, 935, 989, 989, 996, 996, 1009, 1009, 1017, 1017], "q = (1/2, 0, 0)": [58, 58, 73, 73, 83, 83, 92, 92, 101, 101, 123, 123, 152, 152, 172, 172, 188, 188, 192, 192, 221, 221, 230, 230, 259, 259, 278, 278, 314, 314, 360, 360, 377, 377, 420, 420, 443, 443, 503, 503, 509, 509, 546, 546, 616, 616, 743, 743, 909, 909, 928, 928, 971, 971, 991, 991, 1028, 1028, 1068, 1068], "q = (1/2, 1/2, 0)": [60, 60, 69, 69, 87, 87, 92, 92, 105, 105, 123, 123, 148, 148, 178, 178, 182, 182, 190, 190, 222, 222, 229, 229, 260, 260, 279, 279, 314, 314, 360, 360, 378, 378, 420, 420, 443, 443, 503, 503, 509, 509, 546, 546, 616, 616, 742, 742, 906, 906, 928, 928, 973, 973, 999, 999, 1017, 1017, 1072, 1072], "q = (1/2, 0, 1/2)": [72, 72, 72, 72, 110, 110, 110, 110, 132, 132, 132, 132, 168, 168, 168, 168, 197, 197, 197, 197, 231, 231, 231, 231, 278, 278, 278, 278, 335, 335, 335, 335, 428, 428, 428, 428, 458, 458, 458, 458, 484, 484, 484, 484, 703, 703, 703, 703, 938, 938, 938, 938, 994, 994, 994, 994, 1008, 1008, 1008, 1008], "q = (0, 0, 1/2)": [73, 73, 88, 88, 108, 108, 121, 121, 137, 137, 139, 139, 154, 154, 159, 159, 207, 207, 209, 209, 227, 227, 232, 232, 275, 275, 276, 276, 320, 320, 320, 320, 418, 418, 421, 421, 460, 460, 460, 460, 501, 501, 509, 509, 700, 700, 705, 705, 933, 933, 935, 935, 988, 988, 998, 998, 1007, 1007, 1017, 1017], "q = (1/2, 1/2, 1/2)": [74, 74, 76, 76, 102, 102, 106, 106, 135, 135, 140, 140, 162, 162, 169, 169, 194, 194, 198, 198, 231, 231, 237, 237, 274, 274, 279, 279, 328, 328, 341, 341, 426, 426, 430, 430, 458, 458, 459, 459, 484, 484, 485, 485, 702, 702, 704, 704, 937, 937, 938, 938, 994, 994, 995, 995, 1006, 1006, 1009, 1009]}, "dispersion_cm-1": {"(ζ, 0, 0)": {"ζ = 0": [0, 0, 0, 21, 70, 101, 106, 108, 111, 116, 128, 136, 138, 157, 159, 160, 165, 176, 199, 206, 228, 235, 245, 248, 250, 251, 257, 276, 328, 329, 353, 356, 376, 381, 410, 416, 448, 452, 500, 506, 506, 514, 537, 554, 607, 614, 738, 747, 899, 917, 926, 928, 966, 972, 979, 1001, 1029, 1031, 1050, 1084], "ζ = 1/4*": [37, 41, 48, 72, 80, 89, 99, 104, 104, 114, 115, 119, 148, 154, 154, 170, 174, 188, 201, 202, 221, 233, 235, 240, 251, 260, 265, 277, 321, 322, 357, 358, 377, 380, 414, 416, 447, 448, 502, 502, 506, 514, 542, 550, 613, 614, 740, 746, 904, 913, 927, 928, 969, 971, 984, 999, 1025, 1040, 1048, 1079], "ζ = 1/2": [58, 58, 73, 73, 83, 83, 92, 92, 101, 101, 123, 123, 152, 152, 172, 172, 188, 188, 192, 192, 221, 221, 230, 230, 259, 259, 278, 278, 314, 314, 360, 360, 377, 377, 420, 420, 443, 443, 503, 503, 509, 509, 546, 546, 616, 616, 743, 743, 909, 909, 928, 928, 971, 971, 991, 991, 1028, 1028, 1068, 1068]}, "(0, ζ, 0)": {"ζ = 0": [0, 0, 0, 21, 71, 101, 106, 108, 111, 116, 128, 136, 138, 157, 159, 160, 167, 176, 192, 212, 230, 235, 235, 249, 250, 251, 257, 292, 328, 329, 353, 356, 376, 381, 410, 416, 432, 448, 500, 506, 514, 515, 538, 538, 607, 614, 737, 738, 894, 899, 926, 928, 966, 972, 1001, 1012, 1014, 1031, 1058, 1084], "ζ = 1/4*": [9, 20, 23, 44, 63, 99, 105, 110, 114, 120, 123, 133, 135, 153, 159, 161, 167, 168, 200, 211, 229, 234, 239, 248, 251, 252, 261, 288, 328, 329, 354, 355, 377, 380, 410, 415, 435, 446, 501, 505, 514, 515, 538, 538, 608, 613, 737, 738, 894, 898, 926, 927, 968, 971, 1004, 1013, 1014, 1024, 1065, 1081], "ζ = 1/2": [16, 16, 44, 44, 84, 84, 104, 104, 114, 114, 128, 128, 144, 144, 160, 160, 165, 165, 207, 207, 232, 232, 243, 243, 252, 252, 275, 275, 328, 328, 355, 355, 378, 378, 412, 412, 441, 441, 503, 503, 514, 514, 538, 538, 610, 610, 737, 737, 896, 896, 927, 927, 970, 970, 1012, 1012, 1014, 1014, 1074, 1074]}, "(0, 0, ζ)": {"ζ = 0": [0, 0, 0, 21, 70, 101, 106, 108, 114, 118, 128, 136, 138, 157, 159, 165, 176, 181, 192, 199, 228, 230, 235, 248, 249, 251, 257, 262, 328, 329, 353, 356, 381, 384, 416, 418, 432, 448, 506, 506, 514, 537, 538, 553, 614, 617, 737, 738, 894, 899, 928, 963, 972, 979, 997, 1011, 1012, 1029, 1031, 1058], "ζ = 1/4*": [26, 60, 77, 86, 95, 104, 104, 111, 125, 125, 139, 141, 143, 154, 159, 159, 192, 195, 203, 206, 228, 230, 230, 244, 259, 260, 262, 264, 325, 328, 330, 333, 398, 400, 423, 435, 437, 451, 482, 484, 520, 522, 523, 524, 637, 655, 734, 735, 908, 913, 941, 954, 976, 980, 997, 1007, 1012, 1020, 1020, 1036], "ζ = 1/2": [73, 73, 88, 88, 108, 108, 121, 121, 137, 137, 139, 139, 154, 154, 159, 159, 207, 207, 209, 209, 227, 227, 232, 232, 275, 275, 276, 276, 320, 320, 320, 320, 418, 418, 421, 421, 460, 460, 460, 460, 501, 501, 509, 509, 700, 700, 705, 705, 933, 933, 935, 935, 988, 988, 998, 998, 1007, 1007, 1017, 1017]}}, "density_of_states": {"bin_width_cm-1": 100, "percent_of_modes": [9, 22, 16, 8, 13, 6, 3, 3, 0, 12, 8]}, "mean_frequency_cm-1": 434, "mean_frequency_by_element_cm-1": {"Sr": 141, "Si": 592, "O": 478}, "debye_temperature_of_the_mean_frequency_K": 832, "widest_gap_cm-1": 147, "branch_groups": [{"branches": 28, "range_cm-1": [0, 292], "kinetic_energy_percent": {"O": 47, "Sr": 42, "Si": 11}}, {"branches": 4, "range_cm-1": [314, 360], "kinetic_energy_percent": {"O": 83, "Si": 14}}, {"branches": 12, "range_cm-1": [376, 554], "kinetic_energy_percent": {"O": 78, "Si": 21}}, {"branches": 4, "range_cm-1": [607, 747], "kinetic_energy_percent": {"O": 52, "Si": 48}}, {"branches": 12, "range_cm-1": [894, 1084], "kinetic_energy_percent": {"O": 67, "Si": 33}}], "zero_point_energy_meV_per_atom": 80.6, "vibrational_free_energy_meV_per_atom": {"50 K": 80, "100 K": 79, "200 K": 69, "298 K": 52, "600 K": -32, "1000 K": -197}, "vibrational_entropy_J_per_K_mol_atoms": {"50 K": 1.7, "100 K": 5.6, "200 K": 13.2, "298 K": 19.4, "600 K": 33.4, "1000 K": 45.1}, "isochoric_heat_capacity_J_per_K_mol_atoms": {"50 K": 3.4, "100 K": 8.1, "200 K": 13.9, "298 K": 17.4, "600 K": 22.1, "1000 K": 23.8}, "isochoric_specific_heat_at_298_K_J_per_g_K": 0.531, "mean_on_site_force_constant_N_per_m": {"Sr": 126, "Si": 755, "O": 305}, "rms_displacement_along_one_axis_at_298_K_Å": null, "rms_displacement_along_one_axis_at_0_K_Å": null, "rms_displacement_by_axis_at_298_K_Å": null}, "measured": ["Measured on SrSiO3 (C2/c): heat capacity 88.5 J/(mol K) (298 K).", "Measured on SrSiO3 (C2/c): heat capacity 20.815 cal/(mol K) (298 K).", "Measured on SrSiO3 (C2/c): standard entropy 96.6 J/(mol K) (298 K).", "Measured on SrSiO3 (C2/c): standard entropy 22.586 cal/(mol K), or 18.9 J/(K·mol of atoms) (single crystal, 298 K)."], "ground_state": {"method": "r²SCAN", "program": "dft", "energy_above_hull_meV_per_atom": 75, "magnetic_order": "none"}, "notes_on_the_results": {"notes": ["No mode is imaginary at the wavevectors that were calculated. Between them the interpolation dips to 4i cm⁻¹ in a few modes, which is probably its own error.", "The zone's boundary is listed only where a wave doubles the cell. The softest mode there has 56% of its kinetic energy on Sr, 28% on O and 16% on Si, and moves the atoms mostly along c.", "The displacements are unsettled and may be far off, and the sums at 50 to 200 K are less sure than the rest, since they rest on the longest waves, which the interpolation makes too soft.", "A mode at Γ or on the zone's boundary is too soft, beside the calculation's noise, to be sure of its frequency or that it's real.", "The remaining notes are on the crystal's structure and ground state.", "The crystal lies 75 meV per atom above another structure of this formula, a measured one (COD 2006166) in space group C2/c."]}, "run_times": {"this_property": ["r²SCAN single point, 31 runs (20 atoms, 32 k-points): 21 to 35 s each on 4 vCPUs (Intel Xeon), summing to 14 min.", "r²SCAN single point, 106 runs (40 atoms, 16 k-points): 7 to 43 s each on 16 vCPUs, summing to 31 min.", "r²SCAN DFPT permittivity and Born charges with their ground state (20 atoms, 30 k-points, further k-points of its own for the field's response): 16 s on 16 vCPUs (Intel Xeon).", "phonopy, phonon spectrum and thermal properties from given force constants (20 atoms): 4 s on 4 vCPUs (AMD EPYC).", "phonopy, phonon density of states from given force constants (20 atoms): 2 s on 4 vCPUs (Intel Xeon).", "phonopy, phonon dispersion from given force constants (20 atoms): 1 s on 4 vCPUs (Intel Xeon).", "Together these used 9.4 vCPU-hours."]}}